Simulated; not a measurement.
{"formula": "Ba2AlF7", "space_group": "C2/c", "property": "band gap under pressure", "method": {"name": "r²SCAN, from cells of slightly less and more volume with the shape and atoms relaxed, at 0 K", "program": "dft", "known_error": "In our tests of r²SCAN on nine mostly stiff crystals without moments, the gap's dE/d ln V was on average 1.0 eV from the measured one and its dE/dP 7 meV per GPa, though a soft crystal's error per GPa can be many times that."}, "notes": ["The remaining notes are on the crystal's structure and ground state.", "The gap of a halide in r²SCAN is typically 25 to 35% too narrow, by our tests."], "values": {"gap_slope_with_pressure_meV_per_GPa": 103, "gap_slope_with_log_volume_eV": -5.54, "least_direct_gap_slope_with_log_volume_eV": -5.54, "hydrostatic_bulk_modulus_GPa": 53.7}, "structure": {"cell": {"a": 12.154, "b": 8.243, "c": 8.704, "beta": 132.98}, "sites": [["Ba", "8f", 0.1564, 0.1582, 0.218], ["Al", "4e", 0, 0.5865, 0.25], ["F", "4e", 0, 0.375, 0.25], ["F", "8f", 0.0951, 0.2929, 0.7113], ["F", "8f", 0.138, 0.0854, 0.4995], ["F", "8f", 0.1529, 0.4209, 0.028]], "relaxed_in": "r²SCAN", "starting_structure": "a calculated one from the Alexandria database"}, "ground_state": {"method": "r²SCAN", "program": "dft", "energy_above_hull_meV_per_atom": 78, "band_gap_eV": 7.52, "magnetic_order": "none"}, "notes_on_the_results": {"notes": ["With 2% less and more volume (steps of 0.02 in ln V), and the shape and atoms relaxed, the pressure changes by +1.12 and −1.03 GPa, which is a bulk modulus of 53.7 GPa. Each 1% of volume changes a by 0.27%, b by 0.48% and c by 0.18%, and the angles too.", "The r²SCAN gap changes by +116 meV when squeezed and by −106 meV when stretched, so dE/d ln V is −5.54 eV and dE/dP is 103.1 meV per GPa.", "The gap stays direct, so the least direct gap has nearly the same slope."]}, "run_times": {"this_property": ["r²SCAN relaxation in a fixed cell, 9 runs (20 atoms, 5×5×5 k-mesh): from 10 s to 25 s (both of those: 2 steps) on 16 vCPUs, summing to 2.4 min.", "r²SCAN single point with band energies, 3 runs (20 atoms, bands at 24 k-points): from 9 s (3×3×3 k-mesh) to 22 s (32 k-points) on 4 vCPUs, summing to 52 s.", "Together these used 42 vCPU-minutes."]}}